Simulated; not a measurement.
{"formula": "SrCoAsO6", "space_group": "P312", "property": "electric field gradients and quadrupole couplings", "method": {"name": "r²SCAN+U (U = 2.3 eV on Co)", "program": "dft", "known_error": "In our tests on 74 crystals, none a known magnet or with a U, 83 quadrupole couplings lay typically 10% from the measured ones, but small ones can be far off, and in four salts with nearly degenerate d orbitals Fe's Mössbauer splittings were mostly 1.6 to 3 times too large."}, "notes": ["The gradients are for atoms at rest. Vzz is the tensor's principal value of largest size. A coupling is the size of eQVzz/h, for the isotope's tabulated quadrupole moment Q (Stone, IAEA, INDC(NDS)-0833, 2021).", "The gradients are those of the magnetic state, whose order, uneven filling of the orbitals or slight distortion can give a site a gradient or an asymmetry that the structure's symmetry forbids. Where it makes a site's atoms differ, the largest is given. An NQR line leaves out the hyperfine field of that order, which would split it.", "The remaining notes are on the crystal's structure and ground state.", "In our tests on oxides, the gap in r²SCAN with a U missed measured ones by 0.5 eV on average, and was about as often too wide as too narrow.", "r²SCAN+U can choose the wrong magnetic order, or give one to a crystal that really has none."], "caution": "Some of these results are doubtful; see the notes after them.", "structure": {"cell": {"a": 4.875, "c": 5.413}, "sites": [["Sr", "1a", 0, 0, 0], ["Co", "1d", "1/3", "2/3", 0.5], ["As", "1f", "2/3", "1/3", 0.5], ["O", "6l", 0.3896, 0.0032, 0.3073]], "relaxed_in": "r²SCAN+U (U = 2.3 eV on Co)", "starting_structure": "a calculated one from the Alexandria database"}, "values": {"sites": {"Sr": {"Vzz_1e21_V_per_m2": -6.72, "asymmetry": 0.0, "isotope": "87Sr", "quadrupole_coupling_size_MHz": 49.5, "highest_NQR_line_MHz": 8.26}, "Co": {"Vzz_1e21_V_per_m2": -15.3, "asymmetry": 0.02, "isotope": "59Co", "quadrupole_coupling_size_MHz": 155, "highest_NQR_line_MHz": 33.2}, "As": {"Vzz_1e21_V_per_m2": 0.79, "asymmetry": 0.04, "Vzz_axis": "along c", "isotope": "75As", "quadrupole_coupling_size_MHz": 5.94, "highest_NQR_line_MHz": 2.97}, "O": {"Vzz_1e21_V_per_m2": -9.61, "asymmetry": 0.93, "isotope": "17O", "quadrupole_coupling_size_MHz": 5.95, "highest_NQR_line_MHz": 1.59}}}, "ground_state": {"method": "r²SCAN+U", "program": "dft", "energy_above_hull_meV_per_atom": 136, "magnetic_order": "antiferromagnetic"}, "notes_on_the_results": {"notes": ["By Löwdin's projections, As's p orbital along the axis of Vzz holds 0.65 electrons, and the two across it 0.66 each on average. These counts move charge from anions to cations, so they compare only between sites with like neighbours, and to about 0.03 electron. In our tests an imbalance of under 0.2 electron followed the gradient poorly.", "Where the asymmetry is near 1, Vzz's sign and axis say little.", "The remaining notes are on the crystal's structure and ground state.", "The electrons with a U may settle in several states, and this is the lowest that a search found in this cell."]}, "run_times": {"this_property": ["r²SCAN+U single point with electric field gradients (18 atoms, 224 k-points, spin-polarised): 34 s on 16 vCPUs (AMD EPYC).", "r²SCAN+U single point (18 atoms, 224 k-points, spin-polarised): 41 s on 16 vCPUs (AMD EPYC).", "Together these used 20 vCPU-minutes."]}}